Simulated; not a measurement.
{"formula": "MgO", "space_group": "Fm-3m", "property": "the electronic permittivity and Born charges in a chosen functional, on the same structure", "method": {"name": "the electrons' response, starting from the crystal as relaxed in r²SCAN", "program": "our DFT code", "settings": {"functional": "pbesol"}, "run_in": "PBEsol", "as_run": ["Our DFT code calculated the response to a field by perturbation theory in PBEsol, on the structure from r²SCAN."], "by_quantity": ["birefringence: PBEsol, on the structure from r²SCAN, of the electrons alone, at long wavelengths; in size", "electronic permittivity: PBEsol, on the structure from r²SCAN", "refractive index: PBEsol, on the structure from r²SCAN, of the electrons alone, at long wavelengths"], "in_general": "Perturbation theory in the chosen functional, with no U, gives the electrons' response to a uniform field, with local fields and exchange and correlation. The structure and magnetic order stay the ground state's, so a difference between functionals is the electrons' alone. Against about 20 crystals' measurements, the mean permittivity in PBEsol was typically 10% high, in r²SCAN 4% high and in HSE06 2% off, more at narrow gaps. Our DFT code, or in a repeat VASP, gives the permittivity and the Born charges, and our own scripts impose the crystal's symmetry and the charges' sum rule, and take square roots for the indices."}, "notes": ["Our DFT code calculated the response to a field by perturbation theory in PBEsol, on the structure from r²SCAN."], "structure": {"cell": {"a": 4.204}, "sites": [["Mg", "4a", 0, 0, 0], ["O", "4b", 0.5, 0.5, 0.5]], "relaxed_in": "r²SCAN", "starting_structure": "a measured one from the Crystallography Open Database"}, "values": {"electronic_permittivity_in_PBEsol": 3.24, "refractive_index_in_PBEsol": 1.799, "birefringence_in_PBEsol": 0}, "notes_on_the_results": {"notes": ["Electronic permittivity ε∞, with the ions held: 3.24. Well below the gap and above the vibrations, the mean gives a refractive index of 1.799.", "Born charges in e, as means over directions: Mg +1.98, O −1.98."]}, "run_times": {"this_calculation": ["Our DFT code, PBEsol single point (2 atoms, 8×8×8 k-mesh): 2 s on 4 vCPUs (Intel Xeon).", "Our DFT code, PBEsol DFPT permittivity and Born charges with their ground state (2 atoms, 8×8×8 k-mesh, 8×8×8 k-mesh for the field's response in a reduced basis): 22 s on 4 vCPUs (Intel Xeon).", "Together these used 96 vCPU-seconds."]}}